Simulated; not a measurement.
{"formula": "Tl2PdCl4", "space_group": "P4/mmm", "property": "effective masses", "method": {"name": "r²SCAN+rVV10 without spin–orbit coupling or phonons, as the bare bands' conductivity masses, averaged over each edge's carriers at 300 K", "program": "The DFT code and BoltzTraP2 26.3.1"}, "notes": ["A carrier's mass is the harmonic mean over directions.", "The distance to the next band is the least at one k-point, among the states within 0.1 eV of the edge."], "caution": "Some of these results are doubtful; see the notes after them.", "values": {"electron_mass_mₑ": 0.94, "electron_masses_by_direction_mₑ": {"in the ab plane": 0.68, "along c": 3.8}, "electron_density_of_states_mass_mₑ": 1.1, "effective_density_of_conduction_states_at_300_K_per_cm3": 3e+19, "conduction_bottom_at": "M", "distance_to_the_next_conduction_band_eV": 2.86, "hole_mass_mₑ": 0.59, "hole_masses_by_direction_mₑ": {"in the ab plane": 0.7, "along c": 0.46}, "hole_density_of_states_mass_mₑ": 0.58, "effective_density_of_valence_states_at_300_K_per_cm3": 1.1e+19, "valence_top_at": "Γ", "distance_to_the_next_valence_band_eV": 0.68}, "structure": {"cell": {"a": 7.081, "c": 4.136}, "sites": [["Tl", "2e", 0, 0.5, 0.5], ["Pd", "1a", 0, 0, 0], ["Cl", "4j", 0.2312, 0.2312, 0]], "relaxed_in": "r²SCAN+rVV10", "starting_structure": "a measured one from the Crystallography Open Database"}, "ground_state": {"method": "r²SCAN+rVV10", "program": "dft", "energy_above_hull_meV_per_atom": 11, "magnetic_order": "none"}, "notes_on_the_results": {"notes": ["The gap of these bands, 0.92 eV, is well under HSE06's with spin–orbit coupling, 1.85, so their edges may be other states than the real ones, or have other shapes.", "The remaining notes are on the crystal's structure and ground state.", "Its volume ends 6% smaller than in the measured structure from which it began, which is beyond the usual error.", "In our tests on compounds of Rh, Ir, Pd, Pt or Au with oxygen or a halogen, so narrow a gap in r²SCAN+rVV10 was typically 45 to 65% narrower than HSE06's, which may itself be too wide."], "on_the_method": {"known_error": "These bands' gap is far from HSE06's, which our tests don't cover, and a light band's mass can then be off by a factor of two or more."}}, "run_times": {"this_property": ["r²SCAN+rVV10 single point with band energies, 2 runs (7 atoms, 108 k-points): 7 s (bands at 19 k-points) and 9 s (bands at 36 k-points) on 4 vCPUs (AMD EPYC).", "r²SCAN+rVV10 single point with band energies, 4 runs (7 atoms, 108 k-points): from 8 s (bands at 135 k-points) to 10 s (bands at 320 k-points) on 16 vCPUs (AMD EPYC), summing to 36 s.", "BoltzTraP2, band interpolation and Boltzmann transport (7 atoms, 2 bands, 296 irreducible k-points): 7 s on 4 vCPUs (Intel Xeon).", "Together these used 11 vCPU-minutes."]}}